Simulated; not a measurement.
{"subject": "A step of wet etching: the Si–N bond of SiH–NH at a corner of the cage Si₄(NH)₆, whose other corners bear H, attacked in water by water, with 3 further water molecules", "context": "The cluster is a free molecule that stands for one site of silicon nitride, with no lattice to hold it. The etchant is met in rinses and every aqueous bath. Clusters and etchants are crossed systematically, so this needn't be a workable etch, and one step's rate isn't a film's etch rate.", "cluster_smiles": "N1[SiH]2N[SiH]3N[SiH]1N[SiH:1](N2)[NH:2]3", "etchant_smiles": "[OH2:3]", "numbered_atoms": "1 is the centre, 2 leaves it, and 3 or an atom like it attacks. Protons on N, O, S and halogens are free to move, so the names are of the starting forms.", "total_charge": 0, "method": {"search": "A learned potential (OrbMol-v2), with a correction for the solvent that we fitted to DFT, searched at random for the complexes, intermediates and saddles, with protons passing directly or by way of the other molecules. It kept only paths on which the named etchant breaks the named bond, though a water may bind the centre too, and which leave the cluster's other bonds whole. So an attack by another of the molecules, on another bond or on a capping group may be faster. Most of that search ran on a quicker network that we taught to copy the potential, which then refined the lowest. All structures are closed shells, so no path by way of radicals, or of the solid's own electrons and holes, was searched.", "structures_and_vibrations": "B3LYP-D4 in PySCF, in a C-PCM continuum of water with SMD's radii (but at least 2 Å for metals), then converged the lowest candidates, followed each saddle downhill to both its ends by relaxations in short steps, and gave the vibrations, by differences of its forces. Its basis is def2-SVP on H to F, and def2-TZVP on heavier atoms without the main groups' f functions, with diffuse functions on N, chalcogens and halogens. Every structure, vibration and energy here is from DFT or beyond. ", "energies": "Final energies are single points by PySCF, in the def2-TZVPD basis with density fitting, in SMD's continuum of water at 25 °C, with SMD18's radii for Br and I and at least 2 Å for each metal. Elements past Kr have def2's scalar-relativistic core potentials, and there is no other relativity, no spin–orbit coupling and no counterpoise correction. The second continuum is C-PCM, with 1.2 times the van der Waals radii (1.32 Å for H, and at least 2.4 Å for metals) and no surface tensions. The values in a vacuum are on the same structures. There most ions with two or more negative charges don't bind their last electrons, which only the basis holds in. CCSD(T) is a composite estimate of its basis limit in a vacuum, with ωB97M-V's solvation energy added: Hartree–Fock in quadruple zeta, MP2's correlation extrapolated from triple and quadruple zeta (both by PySCF), and Psi4's DLPNO-CCSD(T) less its local MP2 in triple zeta, with its normal cut-offs, but for a tight one on pairs and looser ones on triples. The bases are jun-cc-pV(n+d)Z for H, B to F and Al to Cl, cc-pwCVnZ for the d block, and aug-cc-pwCVnZ less its highest diffuse shell for the heavier p block, with core potentials from Cu on. The d block's outer cores and the heavier p block's d shells are correlated, and other cores are frozen. On 14 small reactions of ours, the local approximation was 0.014 eV (0.6% of their mean size) from canonical CCSD(T) on average, and at most 0.04 eV (3%), and bound every complex a little too weakly.", "charges_and_bond_orders": "Charges, Wiberg's bond orders (both in intrinsic atomic orbitals) and frontier levels are ωB97M-V's in SMD. Atoms are numbered by their lines in that point's own structure, and angles are in degrees.", "free_energies": "A free energy adds to each method's energy the zero-point and thermal terms of a rigid rotor and harmonic oscillator, with Grimme's free-rotor entropy for soft modes, at 1 mol/L. Each state is the lowest arrangement that was found for it, with no symmetry number or entropy of conformers, so values are for one bond. Changes of conformer and of hydrogen bonds, the moves of protons away from an intermediate's centre or within the reactants' and products' complexes, and a metal's uptake of water are all taken to be fast.", "barriers_and_rates": "The barrier is the largest rise in free energy along the path, from the separate reactants, their complex, or any intermediate that is reached before that rise's top. B3LYP-D4, with estimated thermal terms, judges which minima off the path are so reached. But where such a minimum seemed deep enough to raise the barrier, and its way in lay within about 30 kJ/mol of that top, ωB97M-V at 25 °C settles it for all methods. Every method's barrier is along the path that is lowest by ωB97M-V, which needn't be its own lowest. Rates are Eyring's, with no tunnelling or recrossing. The continuum is that of pure water at 25 °C at every temperature, which is a rough stand-in for a hot or concentrated bath, and its own entropy is counted in the energy. Bringing molecules together costs a gas's entropy here, so a barrier from the separate reactants probably grows too fast with temperature, by roughly 15 kJ/mol in 100 K, and these rates give no reliable activation energy."}, "known_errors": "These calculations missed their check against measurements, in every method. On 31 measured rates of molecules in water, ωB97M-V's barriers are 13 kJ/mol (17%) off on average, which is over a hundredfold in rate. It orders 49 of 53 clearly different pairs of molecules' rates rightly, but its differences are about as far off as the measured ones are large. Against 19 etch rates of Si, Ge and their compounds, each taken as one site's barrier, it's 27 kJ/mol (30%) off, and orders only 16 of 21 clear pairs rightly, so it doesn't predict selectivities. Its 22 activation energies are 30 kJ/mol (51%) too low on average. No molecule tested an oxidation, fluoride's attack on Si, or any bond of Si or Ge but Si–O, and nothing tested HfO₂, ZrO₂, a low-k film or any III–V compound but AlN. For Si–N bonds, ωB97M-V's barriers are 38 kJ/mol (40%) too low on average against six etch rates of silicon nitride, and they wrongly make it faster than silica in dilute HF. In our own tests, three new searches in place of the one, with an earlier and less thorough way of following them up, moved 102 barriers by 4 kJ/mol (6%) on average, 13 of them by over 10, and by at most 26. Converging and vibrating the structures again in a triple-zeta basis on every atom moved 21 smaller cases' barriers by 1.2 kJ/mol (1.4%) on average, and by at most 4. The forces leave out the grid's response. Adding it, on a finer grid, moved 34 structures' free energies by 0.3 kJ/mol on average (0.4% of a typical barrier), and by at most 3.", "separate_reactants": {"about": "The zero of every level is the cluster alone at 1 mol/L, and the etchant together with its waters at 13.8 mol/L, which is pure water's 55.3 shared among such clusters, each in the continuum.", "cluster": {"centre": "Si8", "centre's_charge": 1.47, "centre's_neighbours": [{"atoms": "Si8–N10", "group": "NH(Si), which leaves", "length_ang": 1.748, "bond_order": 0.76, "charge": -1.2, "hydrogen_bonds_accepted": 0}, {"atoms": "Si8–N7", "group": "NH(Si)", "length_ang": 1.74, "bond_order": 0.8, "charge": -1.2, "hydrogen_bonds_accepted": 0, "angle_from_the_leaving_atom": 106}, {"atoms": "Si8–N9", "group": "NH(Si)", "length_ang": 1.754, "bond_order": 0.75, "charge": -1.2, "hydrogen_bonds_accepted": 0, "angle_from_the_leaving_atom": 108}, {"atoms": "Si8–H18", "group": "H", "length_ang": 1.475, "bond_order": 0.9, "charge": -0.16, "angle_from_the_leaving_atom": 112}], "highest_filled_eV": -9.244, "lowest_empty_eV": 0.757}, "etchant_with_its_waters": {"molecules": "4 H₂O", "highest_filled_eV": -11.552}}, "mechanism": "associative: the centre takes a new group, and the bond breaks afterwards", "lowest_path_found": [{"point": "the reactants' complex", "molecules": "Si₄H₁₀N₆ + 4 H₂O", "free_energy_at_25_C_kJ_per_mol": {"ωB97M-V": 10.7, "PBE0-D3(BJ)": 0.5, "r²SCAN-D4": 5.9, "LC-ωPBE-D3(BJ)": 2.0, "ωB97M-V in C-PCM": 23.4}, "energy_without_thermal_terms_by_ωB97M-V_kJ_per_mol": -38.5, "centre": "Si8", "centre's_charge": 1.47, "centre's_neighbours": [{"atoms": "Si8–N10", "group": "NH(Si), which leaves", "length_ang": 1.759, "bond_order": 0.73, "charge": -1.17, "hydrogen_bonds_accepted": 1}, {"atoms": "Si8–N7", "group": "NH(Si)", "length_ang": 1.744, "bond_order": 0.78, "charge": -1.17, "hydrogen_bonds_accepted": 1, "angle_from_the_leaving_atom": 105}, {"atoms": "Si8–N9", "group": "NH(Si)", "length_ang": 1.747, "bond_order": 0.77, "charge": -1.17, "hydrogen_bonds_accepted": 1, "angle_from_the_leaving_atom": 109}, {"atoms": "Si8–H22", "group": "H", "length_ang": 1.471, "bond_order": 0.9, "charge": -0.15, "angle_from_the_leaving_atom": 111}]}, {"point": "saddle 1", "what": "Between the two ends of its descents, Si8–O14 forms and H24 moves from O14 to N10.", "unstable_mode_per_cm": "140i", "that_mode_mostly_changes": ["Si8–O14"], "free_energy_at_25_C_kJ_per_mol": {"ωB97M-V": 79.4, "PBE0-D3(BJ)": 76.1, "r²SCAN-D4": 70.6, "LC-ωPBE-D3(BJ)": 76.5, "ωB97M-V in C-PCM": 85.0}, "energy_without_thermal_terms_by_ωB97M-V_kJ_per_mol": 30.2, "centre": "Si8", "centre's_charge": 1.47, "centre's_neighbours": [{"atoms": "Si8–N10", "group": "NH₂(Si), which leaves", "length_ang": 1.884, "bond_order": 0.53, "charge": -0.95, "hydrogen_bonds_accepted": 0}, {"atoms": "Si8–N7", "group": "NH(Si)", "length_ang": 1.718, "bond_order": 0.84, "charge": -1.18, "hydrogen_bonds_accepted": 0, "angle_from_the_leaving_atom": 108}, {"atoms": "Si8–N9", "group": "NH(Si)", "length_ang": 1.746, "bond_order": 0.77, "charge": -1.2, "hydrogen_bonds_accepted": 0, "angle_from_the_leaving_atom": 99}, {"atoms": "Si8–O14", "group": "OH", "length_ang": 2.575, "bond_order": 0.15, "charge": -0.94, "hydrogen_bonds_accepted": 2, "angle_from_the_leaving_atom": 74}, {"atoms": "Si8–H22", "group": "H", "length_ang": 1.462, "bond_order": 0.91, "charge": -0.14, "angle_from_the_leaving_atom": 112}], "other_changing_bonds": [{"atoms": "O14–H24", "length_ang": 2.025, "bond_order": 0.03}]}, {"point": "intermediate 1", "what": "an adduct", "molecules": "Si₄H₁₂N₆O + 3 H₂O", "free_energy_at_25_C_kJ_per_mol": {"ωB97M-V": 34.9, "PBE0-D3(BJ)": 28.1, "r²SCAN-D4": 27.2, "LC-ωPBE-D3(BJ)": 26.8, "ωB97M-V in C-PCM": 48.2}, "energy_without_thermal_terms_by_ωB97M-V_kJ_per_mol": -21.1, "centre": "Si8", "centre's_charge": 1.48, "centre's_neighbours": [{"atoms": "Si8–N10", "group": "NH₂(Si), which leaves", "length_ang": 1.954, "bond_order": 0.48, "charge": -0.94, "hydrogen_bonds_accepted": 0}, {"atoms": "Si8–N7", "group": "NH(Si)", "length_ang": 1.862, "bond_order": 0.6, "charge": -1.16, "hydrogen_bonds_accepted": 1, "angle_from_the_leaving_atom": 90}, {"atoms": "Si8–N9", "group": "NH(Si)", "length_ang": 1.766, "bond_order": 0.74, "charge": -1.16, "hydrogen_bonds_accepted": 1, "angle_from_the_leaving_atom": 110}, {"atoms": "Si8–O14", "group": "OH", "length_ang": 1.782, "bond_order": 0.56, "charge": -0.91, "hydrogen_bonds_accepted": 1, "angle_from_the_leaving_atom": 89}, {"atoms": "Si8–H22", "group": "H", "length_ang": 1.494, "bond_order": 0.85, "charge": -0.21, "angle_from_the_leaving_atom": 117}]}, {"point": "saddle 2", "what": "Between the two ends of its descents, Si8–N10 breaks.", "unstable_mode_per_cm": "72i", "that_mode_mostly_changes": ["Si8–N10"], "free_energy_at_25_C_kJ_per_mol": {"ωB97M-V": 35.0, "PBE0-D3(BJ)": 29.4, "r²SCAN-D4": 27.2, "LC-ωPBE-D3(BJ)": 28.0, "ωB97M-V in C-PCM": 48.1}, "energy_without_thermal_terms_by_ωB97M-V_kJ_per_mol": -20.9, "centre": "Si8", "centre's_charge": 1.49, "centre's_neighbours": [{"atoms": "Si8–N10", "group": "NH₂(Si), which leaves", "length_ang": 2.059, "bond_order": 0.41, "charge": -0.94, "hydrogen_bonds_accepted": 0}, {"atoms": "Si8–N7", "group": "NH(Si)", "length_ang": 1.828, "bond_order": 0.65, "charge": -1.16, "hydrogen_bonds_accepted": 1, "angle_from_the_leaving_atom": 87}, {"atoms": "Si8–N9", "group": "NH(Si)", "length_ang": 1.757, "bond_order": 0.73, "charge": -1.17, "hydrogen_bonds_accepted": 1, "angle_from_the_leaving_atom": 104}, {"atoms": "Si8–O14", "group": "OH", "length_ang": 1.755, "bond_order": 0.61, "charge": -0.89, "hydrogen_bonds_accepted": 1, "angle_from_the_leaving_atom": 81}, {"atoms": "Si8–H22", "group": "H", "length_ang": 1.502, "bond_order": 0.83, "charge": -0.23, "angle_from_the_leaving_atom": 141}]}, {"point": "the products' complex", "molecules": "Si₄H₁₂N₆O + 3 H₂O", "free_energy_at_25_C_kJ_per_mol": {"ωB97M-V": -93.6, "PBE0-D3(BJ)": -98.4, "r²SCAN-D4": -107.0, "LC-ωPBE-D3(BJ)": -94.2, "ωB97M-V in C-PCM": -90.3}, "energy_without_thermal_terms_by_ωB97M-V_kJ_per_mol": -139.0, "centre": "Si8", "centre's_charge": 1.57, "centre's_neighbours": [{"atoms": "Si8–N10", "group": "NH₂(Si), which leaves", "length_ang": 5.158, "bond_order": 0, "charge": -1.02, "hydrogen_bonds_accepted": 1}, {"atoms": "Si8–N7", "group": "NH(Si)", "length_ang": 1.723, "bond_order": 0.78, "charge": -1.21, "hydrogen_bonds_accepted": 0}, {"atoms": "Si8–N9", "group": "NH(Si)", "length_ang": 1.742, "bond_order": 0.74, "charge": -1.19, "hydrogen_bonds_accepted": 1}, {"atoms": "Si8–O14", "group": "OH", "length_ang": 1.643, "bond_order": 0.79, "charge": -0.94, "hydrogen_bonds_accepted": 0}, {"atoms": "Si8–H22", "group": "H", "length_ang": 1.48, "bond_order": 0.84, "charge": -0.22}]}], "barrier": {"at_25_C_kJ_per_mol": {"ωB97M-V": 79.4, "PBE0-D3(BJ)": 76.1, "r²SCAN-D4": 70.6, "LC-ωPBE-D3(BJ)": 76.5, "ωB97M-V in C-PCM": 85.0}, "range_over_the_methods_kJ_per_mol": 14.4, "that_range_as_percent_of_ωB97M-V's_barrier": 18, "by_ωB97M-V_it_runs": "from the separate reactants to saddle 1", "its_parts_by_ωB97M-V_kJ_per_mol": {"energy_in_a_vacuum": 54.8, "the_continuum": -24.6, "zero_point_energy": 5.1, "thermal_enthalpy": 0.0, "minus_T_times_entropy": 44.2}, "the_same_rise_by_the_structures'_B3LYP-D4_kJ_per_mol": 70.8}, "rates": [{"celsius": 25, "barrier_by_ωB97M-V_kJ_per_mol": 79.4, "log10_of_the_rate_per_second_in_pure_water": {"ωB97M-V": -1.1, "PBE0-D3(BJ)": -0.5, "r²SCAN-D4": 0.4, "LC-ωPBE-D3(BJ)": -0.6, "ωB97M-V in C-PCM": -2.1}}, {"celsius": 80, "barrier_by_ωB97M-V_kJ_per_mol": 88.4, "log10_of_the_rate_per_second_in_pure_water": {"ωB97M-V": -0.2, "PBE0-D3(BJ)": 0.3, "r²SCAN-D4": 1.1, "LC-ωPBE-D3(BJ)": 0.2, "ωB97M-V in C-PCM": -1.0}}, {"celsius": 160, "barrier_by_ωB97M-V_kJ_per_mol": 101.5, "log10_of_the_rate_per_second_in_pure_water": {"ωB97M-V": 0.7, "PBE0-D3(BJ)": 1.1, "r²SCAN-D4": 1.8, "LC-ωPBE-D3(BJ)": 1.1, "ωB97M-V in C-PCM": 0.0}}], "another_path": {"mechanism": "direct: no adduct of the new group was found to lie on the path", "points": ["the reactants' complex", {"point": "saddle 3", "what": "Between the two ends of its descents, Si8–O14 forms, Si8–N10 breaks, H25 moves from O12 to N10 and H32 moves from O14 to O12.", "unstable_mode_per_cm": "150i", "that_mode_mostly_changes": ["Si8–O14", "O12–H32"], "free_energy_at_25_C_kJ_per_mol": {"ωB97M-V": 81.5, "PBE0-D3(BJ)": 71.4, "r²SCAN-D4": 68.7, "LC-ωPBE-D3(BJ)": 73.1, "ωB97M-V in C-PCM": 85.8}, "energy_without_thermal_terms_by_ωB97M-V_kJ_per_mol": 37.0, "centre": "Si8", "centre's_charge": 1.45, "centre's_neighbours": [{"atoms": "Si8–N10", "group": "NH₂(Si), which leaves", "length_ang": 1.87, "bond_order": 0.58, "charge": -0.97, "hydrogen_bonds_accepted": 0}, {"atoms": "Si8–N7", "group": "NH(Si)", "length_ang": 1.731, "bond_order": 0.81, "charge": -1.18, "hydrogen_bonds_accepted": 0, "angle_from_the_leaving_atom": 109}, {"atoms": "Si8–N9", "group": "NH(Si)", "length_ang": 1.795, "bond_order": 0.68, "charge": -1.17, "hydrogen_bonds_accepted": 1, "angle_from_the_leaving_atom": 95}, {"atoms": "Si8–O14", "group": "OH₂", "length_ang": 2.215, "bond_order": 0.26, "charge": -0.79, "hydrogen_bonds_accepted": 0, "angle_from_the_leaving_atom": 84}, {"atoms": "Si8–H22", "group": "H", "length_ang": 1.469, "bond_order": 0.89, "charge": -0.16, "angle_from_the_leaving_atom": 120}], "other_changing_bonds": [{"atoms": "O12–H32", "length_ang": 1.415, "bond_order": 0.27}, {"atoms": "O14–H32", "length_ang": 1.071, "bond_order": 0.58}]}, "the products' complex"], "barrier_at_25_C_kJ_per_mol": {"ωB97M-V": 81.5, "PBE0-D3(BJ)": 71.4, "r²SCAN-D4": 68.7, "LC-ωPBE-D3(BJ)": 73.1, "ωB97M-V in C-PCM": 85.8}}, "a_third_path": {"mechanism": "associative: the centre takes a new group, and the bond breaks afterwards", "points": ["the reactants' complex", {"point": "saddle 4", "what": "Between the two ends of its descents, Si8–O13 forms.", "unstable_mode_per_cm": "100i", "that_mode_mostly_changes": ["Si8–O13"], "free_energy_at_25_C_kJ_per_mol": {"ωB97M-V": 85.2, "PBE0-D3(BJ)": 79.2, "r²SCAN-D4": 73.0, "LC-ωPBE-D3(BJ)": 82.4, "ωB97M-V in C-PCM": 85.8}, "energy_without_thermal_terms_by_ωB97M-V_kJ_per_mol": 34.6, "centre": "Si8", "centre's_charge": 1.46, "centre's_neighbours": [{"atoms": "Si8–N10", "group": "NH(Si), which leaves", "length_ang": 1.758, "bond_order": 0.72, "charge": -1.18, "hydrogen_bonds_accepted": 0}, {"atoms": "Si8–N7", "group": "NH(Si)", "length_ang": 1.774, "bond_order": 0.71, "charge": -1.19, "hydrogen_bonds_accepted": 0, "angle_from_the_leaving_atom": 101}, {"atoms": "Si8–N9", "group": "NH(Si)", "length_ang": 1.751, "bond_order": 0.74, "charge": -1.18, "hydrogen_bonds_accepted": 0, "angle_from_the_leaving_atom": 110}, {"atoms": "Si8–O13", "group": "OH", "length_ang": 2.588, "bond_order": 0.15, "charge": -0.93, "hydrogen_bonds_accepted": 2, "angle_from_the_leaving_atom": 81}, {"atoms": "Si8–H22", "group": "H", "length_ang": 1.465, "bond_order": 0.89, "charge": -0.16, "angle_from_the_leaving_atom": 117}]}, {"point": "intermediate 2", "what": "an adduct", "molecules": "Si₄H₁₂N₆O + 3 H₂O", "free_energy_at_25_C_kJ_per_mol": {"ωB97M-V": 53.0, "PBE0-D3(BJ)": 47.0, "r²SCAN-D4": 44.0, "LC-ωPBE-D3(BJ)": 46.9, "ωB97M-V in C-PCM": 59.8}, "energy_without_thermal_terms_by_ωB97M-V_kJ_per_mol": -4.4, "centre": "Si8", "centre's_charge": 1.46, "centre's_neighbours": [{"atoms": "Si8–N10", "group": "NH(Si), which leaves", "length_ang": 1.799, "bond_order": 0.66, "charge": -1.16, "hydrogen_bonds_accepted": 1}, {"atoms": "Si8–N7", "group": "NH(Si)", "length_ang": 1.792, "bond_order": 0.68, "charge": -1.18, "hydrogen_bonds_accepted": 0, "angle_from_the_leaving_atom": 113}, {"atoms": "Si8–N9", "group": "NH(Si)", "length_ang": 1.919, "bond_order": 0.54, "charge": -1.15, "hydrogen_bonds_accepted": 1, "angle_from_the_leaving_atom": 92}, {"atoms": "Si8–O12", "group": "OH", "length_ang": 1.813, "bond_order": 0.52, "charge": -0.92, "hydrogen_bonds_accepted": 1, "angle_from_the_leaving_atom": 87}, {"atoms": "Si8–H22", "group": "H", "length_ang": 1.492, "bond_order": 0.84, "charge": -0.22, "angle_from_the_leaving_atom": 128}]}, {"point": "saddle 5", "what": "Between the two ends of its descents, Si8–N10 breaks, H25 moves from N5 to O11, H26 moves from O11 to O13 and H27 moves from O13 to N10.", "unstable_mode_per_cm": "151i", "that_mode_mostly_changes": ["Si8–N10"], "free_energy_at_25_C_kJ_per_mol": {"ωB97M-V": 71.3, "PBE0-D3(BJ)": 63.9, "r²SCAN-D4": 59.1, "LC-ωPBE-D3(BJ)": 68.0, "ωB97M-V in C-PCM": 79.7}, "energy_without_thermal_terms_by_ωB97M-V_kJ_per_mol": 26.9, "centre": "Si8", "centre's_charge": 1.52, "centre's_neighbours": [{"atoms": "Si8–N10", "group": "NH(Si), which leaves", "length_ang": 2.471, "bond_order": 0.21, "charge": -1.18, "hydrogen_bonds_accepted": 1}, {"atoms": "Si8–N7", "group": "NH(Si)", "length_ang": 1.752, "bond_order": 0.72, "charge": -1.19, "hydrogen_bonds_accepted": 0, "angle_from_the_leaving_atom": 85}, {"atoms": "Si8–N9", "group": "NH(Si)", "length_ang": 1.763, "bond_order": 0.73, "charge": -1.17, "hydrogen_bonds_accepted": 1, "angle_from_the_leaving_atom": 86}, {"atoms": "Si8–O12", "group": "OH", "length_ang": 1.707, "bond_order": 0.67, "charge": -0.94, "hydrogen_bonds_accepted": 0, "angle_from_the_leaving_atom": 167}, {"atoms": "Si8–H22", "group": "H", "length_ang": 1.468, "bond_order": 0.86, "charge": -0.2, "angle_from_the_leaving_atom": 73}], "other_changing_bonds": [{"atoms": "N10–H27", "length_ang": 1.576, "bond_order": 0.22}, {"atoms": "O13–H27", "length_ang": 1.05, "bond_order": 0.63}], "other_imaginary_modes_counted_as_real_per_cm": ["74i"]}, "the products' complex"], "barrier_at_25_C_kJ_per_mol": {"ωB97M-V": 85.2, "PBE0-D3(BJ)": 79.2, "r²SCAN-D4": 73.0, "LC-ωPBE-D3(BJ)": 82.4, "ωB97M-V in C-PCM": 85.8}}, "net_reaction": {"about": "That bond's reaction with the neutral reagent, between separate molecules in the continuum with no explicit water, each at 1 mol/L but for water, which is pure. Against eight measured equilibria, ωB97M-V's net reactions are 28 kJ/mol (109%) too favourable for the four in which HF replaces a borate's OH, and 6 (47%) off on average for the rest.", "smiles": "N1[SiH]2N[SiH]3N[SiH]1N[SiH](N2)N3 + O >> N[SiH]1N[SiH]2N[SiH](O)N[SiH](N1)N2", "free_energy_at_25_C_kJ_per_mol": {"ωB97M-V": -86.0, "PBE0-D3(BJ)": -89.3, "r²SCAN-D4": -96.9, "LC-ωPBE-D3(BJ)": -84.5, "CCSD(T)": -86.5, "ωB97M-V in C-PCM": -88.5}, "energy_without_thermal_terms_by_ωB97M-V_kJ_per_mol": -117.1}, "starts_in_the_search": 9239, "series": ["SiR with three bridges to the cage Si₄(NH)₆, in which what changes is the group R on the centre", "SiH–NH at a corner of the cage Si₄(NH)₆, whose other corners bear H with each etchant"], "structures_ang": {"the separate cluster": ["N -1.149 0.694 -1.468", "Si -0.894 1.540 0.036", "N 0.832 1.786 0.140", "Si 1.798 0.337 0.097", "N 1.377 -0.472 -1.389", "Si -0.312 -0.833 -1.589", "N -0.745 -1.819 -0.207", "Si -0.462 -1.066 1.336", "N -1.338 0.453 1.327", "N 1.249 -0.708 1.377", "H -2.123 0.651 -1.780", "H -1.643 2.809 0.095", "H 1.180 2.532 -0.469", "H 3.242 0.625 0.190", "H 1.977 -1.271 -1.610", "H -0.625 -1.531 -2.850", "H -1.667 -2.259 -0.274", "H -0.871 -1.897 2.484", "H -1.422 0.899 2.244", "H 1.595 -0.468 2.310"], "the reactants' complex": ["N 1.600 1.631 0.115", "Si 0.110 2.349 0.660", "N -0.947 2.473 -0.717", "Si -1.213 0.990 -1.594", "N 0.345 0.319 -2.045", "Si 1.462 0.116 -0.717", "N 0.645 -0.970 0.394", "Si -0.893 -0.403 0.989", "N -0.591 1.149 1.733", "N -1.876 -0.158 -0.449", "O 2.486 -1.444 2.551", "O -2.310 -2.749 -1.574", "O 1.366 0.789 3.861", "O -0.013 -2.351 -3.147", "H 2.371 1.681 0.786", "H 0.315 3.641 1.336", "H -0.816 3.307 -1.296", "H -2.073 1.203 -2.770", "H 0.753 0.802 -2.853", "H 2.761 -0.419 -1.152", "H 0.577 -1.929 0.036", "H -1.548 -1.340 1.915", "H -1.400 1.486 2.264", "H -2.852 0.066 -0.222", "H 3.371 -1.301 2.184", "H 1.869 -1.295 1.792", "H -3.146 -2.721 -2.065", "H -2.200 -1.835 -1.205", "H 0.677 0.946 3.175", "H 1.858 0.020 3.501", "H -0.829 -2.617 -2.671", "H 0.140 -1.436 -2.817"], "saddle 1": ["N -2.593 0.468 1.543", "Si -2.276 -1.171 2.027", "N -0.822 -1.108 2.996", "Si 0.534 -0.355 2.268", "N 0.094 1.179 1.640", "Si -1.337 1.237 0.629", "N -1.022 0.223 -0.758", "Si -0.590 -1.412 -0.453", "N -1.853 -2.030 0.582", "N 0.828 -1.419 0.786", "O 0.653 0.758 -3.747", "O 0.813 2.991 -2.044", "O 2.475 1.408 -0.417", "O 1.498 -0.616 -1.732", "H -3.525 0.620 1.149", "H -3.394 -1.783 2.764", "H -0.952 -0.900 3.989", "H 1.762 -0.350 3.073", "H 0.883 1.689 1.226", "H -1.660 2.611 0.214", "H -0.430 0.663 -1.463", "H -0.396 -2.395 -1.517", "H -1.854 -3.050 0.661", "H 1.636 -1.092 0.231", "H 0.666 2.293 -2.722", "H -0.224 0.418 -3.974", "H 1.411 2.546 -1.403", "H 1.037 -2.385 1.075", "H 2.185 0.591 -0.952", "H 3.401 1.558 -0.657", "H 0.991 0.157 -2.986", "H 2.060 -1.344 -2.032"], "intermediate 1": ["N 0.329 -0.247 2.293", "Si 0.980 -1.212 1.014", "N -0.293 -2.313 0.502", "Si -1.827 -1.634 0.132", "N -2.349 -0.578 1.379", "Si -1.133 0.593 1.863", "N -0.708 1.453 0.433", "Si -0.003 0.718 -1.124", "N 1.313 -0.118 -0.295", "N -1.546 -0.473 -1.268", "O 0.987 3.553 1.228", "O 0.715 -2.596 -3.098", "O 3.166 1.883 0.650", "O 0.585 0.082 -2.682", "H 0.292 -0.722 3.198", "H 2.181 -1.978 1.391", "H 0.001 -3.112 -0.064", "H -2.814 -2.636 -0.296", "H -2.909 -1.008 2.119", "H -1.650 1.411 2.976", "H -1.465 2.083 0.151", "H -0.121 2.065 -1.758", "H 1.924 -0.564 -0.984", "H -1.450 -0.998 -2.145", "H 0.391 2.794 0.966", "H 0.821 3.686 2.173", "H -2.387 0.107 -1.388", "H 0.907 -2.958 -2.220", "H 2.569 1.164 0.331", "H 2.526 2.576 0.926", "H 0.278 0.595 -3.443", "H 0.688 -1.614 -2.960"], "saddle 2": ["N 0.310 -0.185 2.237", "Si 0.964 -1.217 1.011", "N -0.296 -2.360 0.578", "Si -1.840 -1.703 0.192", "N -2.374 -0.614 1.409", "Si -1.183 0.605 1.815", "N -0.800 1.453 0.363", "Si -0.003 0.745 -1.122", "N 1.276 -0.179 -0.347", "N -1.570 -0.587 -1.214", "O 0.979 3.511 1.201", "O 0.879 -2.446 -3.125", "O 3.151 1.829 0.576", "O 0.181 0.198 -2.780", "H 0.307 -0.604 3.170", "H 2.179 -1.941 1.426", "H -0.004 -3.188 0.053", "H -2.815 -2.742 -0.177", "H -2.885 -1.035 2.188", "H -1.686 1.456 2.909", "H -1.531 2.113 0.084", "H 0.384 2.126 -1.566", "H 1.847 -0.650 -1.052", "H -1.436 -1.126 -2.076", "H 0.353 2.786 0.926", "H 0.827 3.624 2.151", "H -2.416 -0.028 -1.380", "H 0.779 -2.800 -2.229", "H 2.562 1.105 0.255", "H 2.506 2.513 0.859", "H 0.700 0.825 -3.305", "H 0.655 -1.488 -3.033"], "the products' complex": ["N -1.257 -2.457 -1.042", "Si -1.799 -1.324 0.147", "N -1.612 0.246 -0.547", "Si -0.891 0.773 -2.030", "N 0.047 -0.552 -2.615", "Si 0.270 -2.023 -1.734", "N 1.283 -1.801 -0.345", "Si 0.944 -1.831 1.344", "N -0.750 -1.470 1.534", "N 0.047 2.206 -1.738", "O -1.086 1.148 2.702", "O 0.128 2.986 1.006", "O 2.496 1.644 1.116", "O 1.952 -0.793 2.123", "H -1.959 -2.788 -1.705", "H -3.181 -1.602 0.588", "H -1.854 1.025 0.070", "H -1.915 1.200 -3.018", "H 0.538 -0.425 -3.500", "H 0.806 -3.035 -2.667", "H 2.230 -1.487 -0.563", "H 1.207 -3.125 2.013", "H -1.177 -1.962 2.324", "H -0.124 2.999 -2.358", "H -0.625 1.183 3.554", "H -0.898 0.245 2.347", "H 1.056 2.080 -1.637", "H -0.377 2.345 1.559", "H 2.782 1.554 0.194", "H 1.662 2.183 1.073", "H 2.117 0.111 1.739", "H -0.062 2.747 0.064"], "saddle 3": ["N 0.449 -1.026 2.771", "Si -0.040 -2.215 1.606", "N 1.212 -2.253 0.390", "Si 1.538 -0.741 -0.348", "N 1.850 0.432 0.857", "Si 0.660 0.575 2.137", "N -0.852 1.036 1.410", "Si -1.462 0.078 0.104", "N -1.436 -1.577 0.798", "N -0.076 -0.220 -1.115", "O 2.517 3.010 -0.570", "O 0.513 2.275 -2.077", "O -1.743 -3.191 -1.543", "O -1.659 2.027 -0.930", "H 1.205 -1.323 3.394", "H -0.269 -3.545 2.197", "H 1.221 -3.063 -0.234", "H 2.507 -0.787 -1.451", "H 2.181 1.332 0.474", "H 1.092 1.563 3.141", "H -0.937 2.042 1.261", "H -2.855 0.066 -0.364", "H -2.310 -1.744 1.307", "H -0.373 -0.923 -1.806", "H 0.141 0.666 -1.657", "H 2.230 3.787 -0.069", "H 0.475 2.568 -2.998", "H 1.741 2.786 -1.182", "H -2.690 -3.226 -1.742", "H -1.682 -2.664 -0.706", "H -2.378 1.998 -1.578", "H -0.768 2.259 -1.476"], "saddle 4": ["N 2.420 1.353 -1.525", "Si 0.878 0.650 -1.757", "N 1.024 -1.070 -1.033", "Si 1.580 -1.059 0.759", "N 3.071 -0.212 0.740", "Si 2.979 1.431 0.129", "N 1.686 2.174 0.984", "Si 0.058 1.470 0.969", "N -0.253 1.434 -0.753", "N 0.376 -0.155 1.561", "O -3.075 0.134 -1.420", "O -2.252 -1.913 1.597", "O -2.365 0.562 0.994", "O -1.589 -2.180 -1.077", "H 3.129 1.135 -2.229", "H 0.470 0.477 -3.158", "H 1.667 -1.642 -1.599", "H 1.675 -2.469 1.161", "H 3.895 -0.764 0.489", "H 4.287 2.099 0.232", "H 1.955 2.448 1.932", "H -0.730 2.359 1.827", "H -1.226 1.230 -0.984", "H -0.456 -0.696 1.801", "H -4.036 0.077 -1.525", "H -2.905 0.341 -0.422", "H -2.398 -0.905 1.417", "H -3.098 -2.257 1.916", "H -2.901 1.149 1.544", "H 0.083 -1.540 -1.093", "H -2.142 -1.412 -1.359", "H -1.807 -2.250 -0.117"], "intermediate 2": ["N -2.529 0.365 -1.139", "Si -1.702 1.518 -0.111", "N -0.259 2.055 -0.937", "Si 0.879 0.823 -1.244", "N -0.034 -0.479 -2.232", "Si -1.631 -1.065 -1.418", "N -1.087 -1.785 0.020", "Si 0.044 -0.918 1.105", "N -1.108 0.612 1.219", "N 1.286 0.023 0.206", "O 2.403 1.961 2.040", "O 1.222 -2.297 1.110", "O -0.129 2.319 3.153", "O 1.585 -2.845 -1.550", "H -3.085 0.719 -1.920", "H -2.588 2.659 0.191", "H -0.371 2.776 -1.652", "H 2.023 1.230 -2.072", "H 0.591 -1.309 -2.299", "H -2.243 -1.986 -2.387", "H -0.843 -2.769 -0.104", "H -0.098 -1.058 2.584", "H -1.903 0.278 1.773", "H 2.138 -0.531 0.102", "H -0.208 -0.154 -3.193", "H 2.063 1.307 1.385", "H -0.542 3.180 2.990", "H 0.979 -2.998 1.731", "H 1.513 -2.731 -0.565", "H -0.487 1.717 2.426", "H 1.585 2.213 2.524", "H 2.535 -2.829 -1.737"], "saddle 5": ["N -1.240 -2.139 -0.831", "Si -1.757 -1.513 0.723", "N -2.455 0.034 0.387", "Si -1.391 1.195 -0.322", "N -0.800 0.376 -1.899", "Si 0.004 -1.253 -1.621", "N 1.332 -1.010 -0.590", "Si 1.209 -0.738 1.137", "N -0.357 -1.280 1.736", "N 0.036 1.347 0.521", "O 1.231 1.975 -3.122", "O 2.249 -1.932 1.775", "O 2.150 2.386 -0.639", "O -1.158 0.583 3.777", "H -1.105 -3.153 -0.863", "H -2.699 -2.448 1.363", "H -3.412 0.009 0.028", "H -2.187 2.349 -0.802", "H -1.592 0.265 -2.547", "H 0.392 -1.776 -2.940", "H 2.261 -0.907 -0.999", "H 1.920 0.366 1.793", "H -0.222 -2.079 2.363", "H -0.079 1.763 1.447", "H -0.115 0.998 -2.392", "H 1.662 2.166 -2.242", "H 1.299 1.996 -0.164", "H 2.103 -2.831 1.443", "H -0.871 -0.032 3.056", "H 2.169 3.325 -0.403", "H 1.859 1.408 -3.595", "H -0.436 0.551 4.422"]}, "run_times": ["search by a learned potential (OrbMol-v2) plus a model of solvation (32 atoms): 1,111 s on 32 vCPUs (AMD EPYC).", "convergence of saddles, with the descents to their ends, by B3LYP-D4 in C-PCM water, in PySCF, 6 runs (32 atoms): 735 to 2,295 s each on 16 vCPUs (AMD EPYC, Intel Xeon).", "relaxation of the lowest candidates by B3LYP-D4 in C-PCM water, in PySCF, 4 runs (32 atoms): 551 to 702 s each on 16 vCPUs (AMD EPYC, Intel Xeon).", "vibrations by B3LYP-D4 in C-PCM water, in PySCF, 9 runs (32 atoms): 807 to 1,891 s each on 32 vCPUs (AMD EPYC, Intel Xeon).", "def2-TZVPD single points in PySCF, in four functionals in SMD water, and in ωB97M-V also in C-PCM and a vacuum, 10 runs (32 atoms): 784 to 1,271 s each on 8 vCPUs (AMD EPYC, Intel Xeon).", "search by a learned potential (OrbMol-v2) plus a model of solvation, 3 runs (12 to 23 atoms): 216 to 287 s each on 16 vCPUs (AMD EPYC, Intel Xeon).", "relaxation of the lowest candidates by B3LYP-D4 in C-PCM water, in PySCF, 2 runs (20 to 23 atoms): 157 to 328 s each on 8 vCPUs (AMD EPYC).", "vibrations by B3LYP-D4 in C-PCM water, in PySCF, 2 runs (20 to 23 atoms): 500 to 689 s each on 16 vCPUs (AMD EPYC).", "relaxation of the lowest candidates by B3LYP-D4 in C-PCM water, in PySCF, 2 runs (3 to 12 atoms): 17 to 133 s each on 4 vCPUs (AMD EPYC).", "vibrations by B3LYP-D4 in C-PCM water, in PySCF, 2 runs (3 to 12 atoms): 7 to 235 s each on 4 vCPUs (AMD EPYC, Intel Xeon).", "search by a learned potential (OrbMol-v2) plus a model of solvation (3 atoms): 10 s on 4 vCPUs (AMD EPYC).", "def2-TZVPD single points in PySCF, in four functionals in SMD water, and in ωB97M-V also in C-PCM and a vacuum, 4 runs (3 to 23 atoms): 18 to 755 s each on 4 vCPUs (AMD EPYC, Intel Xeon)."]}